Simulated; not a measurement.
{"formula": "K2ZnMnCl6", "space_group": "R-3", "property": "magnetic ground state among collinear orders", "method": {"name": "r²SCAN+U (U = 1.7 eV on Mn)", "program": "dft", "known_error": "On oxides and halides with a U in our tests, it told rightly whether a magnet has a net moment or is an antiferromagnet in 158 of 184, missed measured ordered moments by 0.3 μB on average, and gave an order to 10 of 11 that really have none. Its competing phases and elements may have used any of our builds. Put on one zero, their energies agreed within 0.13 meV per atom in nine of ten, but about one magnetic run in fifty ended in another state."}, "notes": ["The moments are spins alone, and a site's is that within a sphere whose radius is about 0.4 of its atom's shortest bond.", "In our tests on five chlorides and bromides, the gap in r²SCAN with a U was up to 1.5 eV too narrow."], "caution": "Some of these results are doubtful; see the notes after them.", "values": {"magnetic_order": "antiferromagnetic", "kind_of_order_is_decided_in_this_method": true, "net_moment_μB_per_formula_unit": 0.0, "site_moments_μB": {"Mn": [4.49, -4.49]}, "list_of_orders": [{"order": "the ground state's order (spins opposed in 2/3 of the Mn–Mn pairs at 6.96 Å)", "energy_meV_per_magnetic_atom": -6.7}, {"order": "spins opposed in all of the Mn–Mn pairs at 6.96 Å", "energy_meV_per_magnetic_atom": -5.1}, {"order": "spins opposed in 1/3 of the Mn–Mn pairs at 6.96 Å", "energy_meV_per_magnetic_atom": -4.7}, {"order": "parallel spins", "energy_meV_per_magnetic_atom": 0}]}, "structure": {"cell": {"a": 7.03, "c": 16.955}, "sites": [["K", "6c", 0, 0, 0.2495], ["Zn", "3a", 0, 0, 0], ["Mn", "3b", 0, 0, 0.5], ["Cl", "18f", 0.0053, 0.4506, 0.749]], "relaxed_in": "r²SCAN+U (U = 1.7 eV on Mn)", "starting_structure": "a calculated one from the Alexandria database"}, "ground_state": {"method": "r²SCAN+U", "program": "dft", "energy_above_hull_meV_per_atom": 37}, "notes_on_the_results": {"notes": ["By their coarse meshes of k-points, the list's energies can be several meV off.", "Spins are opposed in 2/3 of the Mn–Mn pairs at 6.96 Å and in 2/3 at 7.03 Å. The spins form alternating (012) layers, 4.9 Å apart. With its spins parallel, the net moment is 5.00 μB per formula unit, which counts the spin outside the spheres too.", "This is the lowest state found from four collinear starts. The list's distances and energies, per Mn, are from rougher runs with fewer k-points, on the structure relaxed from parallel spins. With the full k-points, and relaxed only where that promised a gain, this state lies 6.7 meV per Mn below parallel spins. Relaxing this order promised next to no gain, so its structure is the one to which the parallel start relaxed."]}}